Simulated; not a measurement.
{"formula": "V5W4Fe", "space_group": "P4/mmm", "property": "magnetic ground state among collinear orders", "method": {"name": "r²SCAN", "program": "dft", "known_error": "On metals of V to Ni other than oxides and halides in our tests, it told rightly whether a magnet has a net moment or is an antiferromagnet in 82 of 96, made strong magnets' net moments 14% too large on average, and gave moments to 13 of 22 that have no magnetic order. Its competing phases and elements may have used any of our builds. Put on one zero, their energies agreed within 0.13 meV per atom in nine of ten, but about one magnetic run in fifty ended in another state."}, "notes": ["The moments are spins alone, and a site's is that within a sphere whose radius is about 0.4 of its atom's shortest bond.", "A label such as V2 counts that element's sites, in the structure's order.", "The values with spin–orbit coupling rest on a further run, with no atom moved and the spins started along c. All the others leave it out.", "The polarisation is averaged over about 0.1 eV.", "Moments that are too large can reverse the polarisation's sign, as they do in iron.", "r²SCAN puts the magnetic metals Cr, Fe and Co too low in energy beside many of their compounds, so one that has been made can seem unstable, most of all where that element is among its competing phases.", "In our tests r²SCAN made most magnetic metals' net moments too large, a few by over half. A weak moment can be several times too large, and even a large one may not be real."], "caution": "Some of these results are doubtful; see the notes after them.", "structure": {"cell": {"a": 3.048, "c": 15.18}, "sites": [["V", "1a", 0, 0, 0], ["V", "2g", 0, 0, 0.2037], ["V", "2g", 0, 0, 0.4052], ["W", "2h", 0.5, 0.5, 0.1015], ["W", "2h", 0.5, 0.5, 0.3047], ["Fe", "1d", 0.5, 0.5, 0.5]], "relaxed_in": "r²SCAN", "starting_structure": "a calculated one from the Alexandria database"}, "values": {"magnetic_order": "ferrimagnetic", "kind_of_order_is_decided_in_this_method": false, "net_moment_μB_per_formula_unit": 0.36, "magnetisation_T": 0.03, "site_moments_μB": {"V2": 0.03, "V3": -0.95, "W1": -0.04, "W2": 0.14, "Fe": 2.4}, "spin_polarisation_at_fermi_level_percent": 7, "with_spin_orbit": {"sizes_of_spin_moments_μB": {"V": {"from": 0.02, "to": 0.95}, "Fe": 2.4}, "net_spin_moment_μB_per_formula_unit": 0.32}, "without_it_on_the_same_k_points": {"sizes_of_spin_moments_μB": {"V": {"from": 0.0, "to": 0.96}, "Fe": 2.4}, "net_spin_moment_μB_per_formula_unit": 0.26}, "list_of_orders": [{"order": "the ground state's order (spins opposed in all of the Fe–V3 pairs at 2.59 Å, none of the Fe–Fe pairs at 3.05 Å and none of the V3–V3 pairs at 12.30 Å)", "energy_meV_per_magnetic_atom": 0}, {"order": "spins opposed in all of the Fe–V3 pairs at 2.59 Å, none of the Fe–Fe pairs at 3.05 Å and all of the V3–V3 pairs at 12.30 Å", "energy_meV_per_magnetic_atom": 1.9}, {"order": "spins opposed in half of the Fe–Fe pairs at 3.05 Å (no moment on V and 1.9 μB on Fe)", "energy_meV_per_magnetic_atom": 94}]}, "ground_state": {"method": "r²SCAN", "program": "dft", "energy_above_hull_meV_per_atom": 21}, "notes_on_the_results": {"notes": ["By their coarse meshes of k-points, the list's energies can be several meV off.", "The magnetic order is undecided, since the lowest states are too close to rank with confidence. One of them has opposed spins and no net moment, and the values are for another. Spins are opposed in all of the Fe–V3 pairs at 2.59 Å and in none of the V3–V3 pairs at 2.88 Å.", "This is the lowest state found from 20 collinear starts. The list's distances and energies, per magnetic atom, are from rougher runs with fewer k-points, on the structure relaxed from parallel spins. Some spins of a parallel start turned over by themselves, so there is no relaxed parallel state to compare with. The list leaves out further states, from +118 up. The atoms that count as magnetic here are 2/5 of the V and all of the Fe."]}}